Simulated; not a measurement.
{"formula": "V7Sn", "space_group": "I4/mmm", "property": "electric field gradients and quadrupole couplings", "method": {"name": "r²SCAN", "program": "dft", "known_error": "In our tests on 74 crystals, none a known magnet or with a U, 83 quadrupole couplings lay typically 10% from the measured ones, but small ones can be far off, and in four salts with nearly degenerate d orbitals Fe's Mössbauer splittings were mostly 1.6 to 3 times too large."}, "notes": ["The gradients are for atoms at rest. Vzz is the tensor's principal value of largest size. A coupling is the size of eQVzz/h, for the isotope's tabulated quadrupole moment Q (Stone, IAEA, INDC(NDS)-0833, 2021). A site's number counts its element's sites in the structure's order.", "Spin–orbit coupling is left out, which can move the gradients at and beside Sn. In our tests it moved some heavy elements' by next to nothing, and Bi's in Bi₂Se₃ by over half.", "The remaining notes are on the crystal's structure and ground state.", "r²SCAN can give a metal moments that are too large, or that the real one lacks, and can choose the wrong order."], "caution": "Some of these results are doubtful; see the notes after them.", "values": {"sites": {"V1": {"Vzz_1e21_V_per_m2": -5.22, "asymmetry": 0.13, "Vzz_axis": "along c", "isotope": "51V", "quadrupole_coupling_size_MHz": 6.57, "highest_NQR_line_MHz": 1.4}, "V2": {"Vzz_1e21_V_per_m2": 4.48, "asymmetry": 0.2, "Vzz_axis": "along c", "isotope": "51V", "quadrupole_coupling_size_MHz": 5.63, "highest_NQR_line_MHz": 1.2}, "V3": {"Vzz_1e21_V_per_m2": -1.7, "asymmetry": 0.46, "Vzz_axis": "at right angles to c", "isotope": "51V", "quadrupole_coupling_size_MHz": 2.13, "highest_NQR_line_MHz": 0.447}, "Sn": {"Vzz_1e21_V_per_m2": 3.28, "asymmetry": 0.14}}}, "structure": {"cell": {"a": 4.309, "c": 12.468}, "sites": [["V", "2a", 0, 0, 0], ["V", "4e", 0, 0, 0.248], ["V", "8g", 0, 0.5, 0.1378], ["Sn", "2b", 0, 0, 0.5]], "relaxed_in": "r²SCAN", "starting_structure": "a calculated one from the Alexandria database"}, "ground_state": {"method": "r²SCAN", "program": "dft", "energy_above_hull_meV_per_atom": 10, "magnetic_order": "ferrimagnetic", "kind_of_order_is_decided_in_this_method": false}, "notes_on_the_results": {"notes": ["By Löwdin's projections, V1's d orbitals hold 3.98 electrons, and dxy + dx²−y² − (dxz + dyz)/2 − dz² is −0.07, with z along the axis of Vzz; V2's d orbitals hold 4.03 electrons, and dxy + dx²−y² − (dxz + dyz)/2 − dz² is +0.06, with z along the axis of Vzz; V3's d orbitals hold 3.99 electrons, and dxy + dx²−y² − (dxz + dyz)/2 − dz² is −0.01, with z along the axis of Vzz. These counts move charge from anions to cations, so they compare only between sites with like neighbours, and to about 0.03 electron. A positive imbalance makes Vzz more positive, but uneven p orbitals, which aren't counted, often outweigh it.", "At Sn, a coarser mesh of k-points may change the gradient by up to a quarter, or by 0.04 × 10²¹ V/m² where it is small.", "The gradients are those of the magnetic state, whose order, uneven filling of the orbitals or slight distortion can give a site a gradient or an asymmetry that the structure's symmetry forbids. Where it makes a site's atoms differ, the largest is given. Vzz runs from −1.70 to −1.45 at V3. An NQR line leaves out the hyperfine field of that order, which would split it.", "The remaining notes are on the crystal's structure and ground state.", "The magnetic order is undecided, since most of the net moment is that of V spins, alone or in chains or layers, on which the other spins' couplings largely cancel, and no order was obtained that differs only in that these alternate.", "In its magnetic order, a distortion strains the crystal by up to 0.4%, which is averaged out in the structure that is given."]}, "run_times": {"this_property": ["r²SCAN single point with electric field gradients, 2 runs (8 atoms, spin-polarised): 68 s (1,728 k-points) and 2.3 min (3,840 k-points) on 16 vCPUs (AMD EPYC).", "r²SCAN single point (8 atoms, 768 k-points, spin-polarised): 44 s on 16 vCPUs (AMD EPYC).", "Together these used 67 vCPU-minutes."]}}